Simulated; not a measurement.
{"formula": "Nb5Fe4P4", "space_group": "I4/m", "property": "magnetic ground state among collinear orders", "method": {"name": "r²SCAN", "program": "dft", "known_error": "On metals of V to Ni other than oxides and halides in our tests, it told rightly whether a magnet has a net moment or is an antiferromagnet in 82 of 96, made strong magnets' net moments 14% too large on average, and gave moments to 13 of 22 that have no magnetic order. Its competing phases and elements may have used any of our builds. Put on one zero, their energies agreed within 0.13 meV per atom in nine of ten, but about one magnetic run in fifty ended in another state."}, "notes": ["The moments are spins alone, and a site's is that within a sphere whose radius is about 0.4 of its atom's shortest bond.", "r²SCAN puts the magnetic metals Cr, Fe and Co too low in energy beside many of their compounds, so one that has been made can seem unstable, most of all where that element is among its competing phases.", "Plain r²SCAN's moments in the antiferromagnetic metals that we tested were about right where the measured ones are large, but 1 to 2 μB too high where those are about 2 μB or less. Plain r²SCAN also gives moments, small or large, to many metals that have no magnetic order."], "caution": "Some of these results are doubtful; see the notes after them.", "structure": {"cell": {"a": 10.091, "c": 3.487}, "sites": [["Nb", "2a", 0, 0, 0], ["Nb", "8h", 0.3035, 0.3696, 0], ["Fe", "8h", 0.103, 0.5814, 0], ["P", "8h", 0.0569, 0.2533, 0]], "relaxed_in": "r²SCAN", "starting_structure": "a calculated one from the Open Quantum Materials Database"}, "values": {"magnetic_order": "antiferromagnetic", "kind_of_order_is_decided_in_this_method": true, "net_moment_μB_per_formula_unit": 0.0, "site_moments_μB": {"Fe": [2.35, -2.35]}, "list_of_orders": [{"order": "the ground state's order (spins opposed in none of the Fe–Fe pairs at 2.57 Å, none at 2.68 Å and all at 4.84 Å)", "energy_meV_per_magnetic_atom": -28}, {"order": "parallel spins", "energy_meV_per_magnetic_atom": 0}, {"order": "spins opposed in half of the Fe–Fe pairs at 2.57 Å, none at 2.68 Å and half at 4.84 Å", "energy_meV_per_magnetic_atom": 100}, {"order": "spins opposed in half of the Fe–Fe pairs at 2.57 Å, all at 2.68 Å and none at 4.84 Å", "energy_meV_per_magnetic_atom": 102}, {"order": "spins opposed in all of the Fe–Fe pairs at 2.57 Å, none at 2.68 Å and none at 4.84 Å", "energy_meV_per_magnetic_atom": 191}]}, "ground_state": {"method": "r²SCAN", "program": "dft", "energy_above_hull_meV_per_atom": 1}, "notes_on_the_results": {"notes": ["By their coarse meshes of k-points, the list's energies can be several meV off.", "Spins are parallel out to 4.38 Å, and opposed in all of the Fe–Fe pairs at 4.84 Å and in none at 5.56 Å. The spins form (100) layers 1.9 to 3.2 Å apart, two up and two down.", "This is the lowest state found from 11 collinear starts. The list's distances and energies, per Fe, are from rougher runs with fewer k-points, on the structure relaxed from parallel spins. With the two compared states relaxed and with the full k-points, this state lies 31 meV per Fe below parallel spins. The list leaves out further states, from +106 up."]}}